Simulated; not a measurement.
{"formula": "Ba2YTaO6", "space_group": "I4/m", "property": "point defect", "of": {"defect": "Zr on Y's site"}, "method": {"name": "HSE06 supercell at one k-point, with the atoms held where r²SCAN left them after a search in PBEsol, and corrected for its size", "program": "VASP 6.6.1, with our DFT code for the band gap and the permittivities, and pydefect 0.10.1 for the correction"}, "notes": ["Charges from +1 to −1 were calculated, in a supercell of 60 atoms whose images lie 10.3 Å apart. There, at one mean-value k-point, away from Γ, VASP relaxed ten defect structures with PBEsol, and then, with r²SCAN, the best at each charge that the defect held. A relaxation stops, often at its first step in the second functional, once it is predicted to gain under 4 meV more in the first or 8 meV in the second, and that gain is counted. One that runs out of steps may have up to 50 meV left. The size correction (after Kumagai and Oba) uses a static permittivity of 34 to 36 by axis.", "Only the nearest neighbours are listed, so longer bonds may be left out.", "In such a compound of Ta, HSE06's gap may be too wide as well as too narrow, and the levels' depths err with it.", "The remaining notes are on the crystal's structure and ground state.", "In a wide-gap oxide of Ti, V, Nb, Ta, Mo or W, the gap in r²SCAN is typically 0 to 15% below the measured edge of absorption, by our tests."], "caution": "Some of these results are doubtful; see the notes after them.", "values": {"host_band_gap_eV": 5.06, "stable_charges": [1, 0], "further_charges_may_be_stable": true, "transition_levels": [{"charges": "+1/0", "above_valence_band_eV": null, "below_conduction_band_eV": null}]}, "structure": {"cell": {"a": 5.965, "c": 8.48}, "sites": [["Ba", "4d", 0, 0.5, 0.25], ["Y", "2a", 0, 0, 0], ["Ta", "2b", 0, 0, 0.5], ["O", "4e", 0, 0, 0.2645], ["O", "8h", 0.2394, 0.29, 0]], "relaxed_in": "r²SCAN", "starting_structure": "a calculated one from the Materials Project"}, "ground_state": {"method": "r²SCAN", "program": "our DFT code", "energy_above_hull_meV_per_atom": 0, "magnetic_order": "none"}, "notes_on_the_results": {"notes": ["VASP then ran HSE06 on three of the defect's structures and on the perfect cell, with the atoms held. Those are the states that were stable in r²SCAN or might become so, with any other spin that lay lowest in PBEsol but that neither of the two could hold, and the hybrid hasn't tested any other charge. The valence-band top is the perfect cell's highest level, moved by r²SCAN's step from its k-point to the true top, and the gap of 5.1 eV is HSE06's by our DFT code. These values leave out spin–orbit coupling, which narrows the ground state's gap by 0.07 eV.", "A carrier is widely spread in the hybrid. In so small a cell its exchange with itself and the size correction then make its level too deep, so that isn't settled.", "As the Fermi level rises through the gap, the defect's charge goes from +1 to 0. (+1/0) isn't settled, and came out 5.05 eV above the valence-band top and 0.01 eV below the conduction-band bottom. No negative state was found to be stable in the gap (though the crossing (0/−1) lies only 0.07 eV inside the conduction band).", "Counting from the valence-band top, the study from r²SCAN's energies, in the same gap, has (+1/0) shallow, under 0.01 eV from the conduction-band bottom by a hydrogen-like model.", "At a charge of +1, it has 6 O at 2.13 Å, where Y had 6 O at 2.24 Å. At a charge of 0, with one unpaired electron and 61% of the atoms' spin on one Zr and four Ta, it has 6 O at 2.12 to 2.15 Å, where Y had 6 O at 2.24 Å.", "At a charge of 0 a carrier has a wide orbital, which in so small a cell gains up to 0.14 eV too much by exchange with itself, so it may be bound that much less.", "Where Zr has a partly filled d or f shell, its levels are less sure, since its structures and spins come from semilocal functionals, and a hybrid too can misplace such a shell. At a charge of −1 the extra electrons spread widely from each of the search's usual starting structures that settled in PBEsol, whose conduction band lies too low. So three distorted starting structures were relaxed again at a k-point where that band lies 0.10 eV higher. None gave a settled structure with those electrons localised in the gap. A DX centre isn't ruled out."], "on_the_method": {"known_error": "Twenty donors' levels were 0.13 eV from measured ones on average, but the eight deeper than 0.1 eV were 0.3 off and the worst 1.2."}}, "run_times": {"this_property": ["Our DFT code, HSE06 single point with band energies (10 atoms, 4×4×4 k-mesh, bands at 2 k-points): 33 s on 16 vCPUs (Intel Xeon).", "Our DFT code, r²SCAN single point with band energies (10 atoms, 5×5×5 k-mesh, bands at 4 k-points): 14 s on 4 vCPUs (Intel Xeon).", "Our DFT code, r²SCAN DFPT Γ-point phonons, permittivity and Born charges with their ground state (10 atoms, 4×4×4 k-mesh, further k-points of its own for the field's response): 20 s on 16 vCPUs (AMD EPYC).", "pydefect, finite-size charge corrections, 15 runs: 2 to 3 s each on 4 vCPUs (AMD EPYC), summing to 37 s.", "Its runs, timed or not, include those on the perfect crystal, and the semilocal search for the defect's structures."]}}